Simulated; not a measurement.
{"fragment": "AlH(CH3)2", "formula": "AlC2H7", "face": "IrAl(110)", "about": "Part of a network of reactions for the thermal atomic layer deposition of IrAl on itself. The slab was cut from the crystal at rev-vdW-DF2's lattice (a = 3.006 Å), and is 6.5 Å thick, with its lowest 50% of atoms held and Al and Ir outermost. In rev-vdW-DF2 it had the lowest surface energy, by only 1 to 3%, of 8 endings of 5 low-index faces that aren't polar, each in its smallest cell, at chemical potentials midway between those of the film's equilibria with its two neighbouring solids. In rev-vdW-DF2's tests of this slab with Cl, CO and an adatom, a finer k-mesh than the energies' moved an energy of adsorption by up to 0.04 eV (2.2%), a wider cell (where the site was the same) by 0.02 eV (1.0%), and more held layers by 0.08 eV (4.1%), where the percentages are of those energies' mean size.", "method": "Plane-wave PAW DFT. rev-vdW-DF2 made the structures and vibrations, from starts that learned potentials proposed, and r²SCAN+rVV10, optB88-vdW and RPBE are single points on those structures. optB88-vdW is close kin to rev-vdW-DF2, so their agreement shows little, and RPBE has no dispersion, so it binds large fragments too weakly. A star marks what is adsorbed. Each fragment is alone in its cell on a clean face, where a film that grows is crowded and rough. Energies are electronic, with no zero-point energy unless they say so. The slab is Al32Ir32, with its lowest 32 atoms held, in a cell of 1.02 nm² by 25 Å, with a dipole correction. Its k-mesh is 2×2 shifted for structures and 3×3 for energies, which are extrapolated from a Gaussian smearing of 0.2 eV. Each energy had a search for lower electronic states. rev-vdW-DF2's also tested for a magnet, and the other methods have spin only where it found one. Free molecules and solids were relaxed in rev-vdW-DF2 too, in cells and meshes of their own, and each method has one cutoff for them and the slab. Atoms count as bonded within 1.22 times the sum of their covalent radii plus 0.1 Å, and hollows of different stacking aren't told apart. Wavenumbers are with the slab held still, so by the reduced mass the stretch of a bond to one of its atoms is too low, by up to about half where that atom is much the lighter.", "search": "The learned potential PET-MAD relaxed 112 starts, which were made by bringing the free molecule down onto the face, and as that could put its centre on the slab, 48 more that were docked. It then tried 64 changes to the lowest. Another learned potential relaxed 144 more starts. DFT relaxed 4 of the proposed structures.", "known_errors": ["Against 9 binding energies of H, O and small molecules on Ru, Rh and Ir, derived from measurements, the mean absolute error was 0.33 eV (29% of the mean size) in rev-vdW-DF2, 0.49 (43%) in r²SCAN+rVV10, 0.33 (29%) in optB88-vdW and 0.29 (25%) in RPBE. In rev-vdW-DF2, all of them were too strong. RPBE's error is mostly that of NH₃ and two alkanes, which it binds too weakly or not at all. In rev-vdW-DF2, 7 differences between them of over 0.2 eV (0.61 on average) were 25% off, and 100% had the right sign. So rev-vdW-DF2 missed our pass mark (0.2 eV and 25%, with differences under 50% off and 85% right in sign). Trends between faces are barely tested. No measured case had a halogen, a precursor or a large ligand, or was on Mo or a compound.", "In all 26 whole reactions that were checked against tabulated enthalpies (of metal halides, carbonyls and RuO₄), all four methods put the way from the gaseous precursor to the film too far uphill, by a mean 1.6 to 1.9 eV a molecule (47% to 57% of the mean size). Their spread doesn't show this error, and how it's shared among the steps is unknown.", "A random 75 early fragments were searched again, about three times as hard and from another seed. In rev-vdW-DF2 that found a state over 0.1 eV lower (3% of a mean formation energy) in 6 of them, by at most 0.8 eV. The larger ones among them had had about 50 to 65 starts on PET-MAD, where later ones have 112."], "first_starts_that_became_something_else_on_PET-MAD": {"Al(CH3)2* + H*": 61}, "adsorption_energy_eV": {"reaction": "AlH(CH3)2(g) → AlH(CH3)2*", "rev-vdW-DF2": -2.85, "r²SCAN+rVV10": -3.22, "optB88-vdW": -2.78, "RPBE": -2.13, "range": "1.09 eV, 40% of their mean size (0.44 eV without RPBE)", "signs": "agree"}, "formation_energy_eV": {"reaction": "Al(solid) + 2 CH4(g) → AlH(CH3)2* + 0.5 H2(g)", "rev-vdW-DF2": -1.06, "r²SCAN+rVV10": -1.27, "optB88-vdW": -1.17, "RPBE": -0.32, "range": "0.95 eV, 99% of their mean size (0.21 eV without RPBE)", "signs": "agree"}, "desorption": {"about": "Whole, by detailed balance with an ideal gas, assuming that every collision sticks with no barrier, on 15 sites a nm². It may react sooner. The adsorbate's atoms vibrate harmonically on a rigid slab, with imaginary modes and those under 50 cm⁻¹ raised to that, which understates the entropy of what is loosely bound.", "°C": [200, 300, 400], "rev-vdW-DF2_zero_point_change_on_adsorbing_eV": 0.03, "free_energy_of_adsorption_at_10_Pa_eV": {"rev-vdW-DF2": [-1.57, -1.31, -1.06], "r²SCAN+rVV10": [-1.94, -1.68, -1.43], "optB88-vdW": [-1.49, -1.24, -0.99], "RPBE": [-0.85, -0.59, -0.34]}, "log10_rate_constant_per_s": {"rev-vdW-DF2": [-12.7, -7.6, -4.0], "r²SCAN+rVV10": [-16.6, -10.8, -6.8], "optB88-vdW": [-11.9, -6.9, -3.4], "RPBE": [-5.0, -1.2, 1.4], "range": [11.6, 9.6, 8.2], "range_without_RPBE": [4.7, 3.9, 3.4]}}, "in_rev-vdW-DF2": {"bonded": "Al to 2 Al and 2 Ir; H to 1 Ir", "bonds_to_the_slab_Å": {"Al1–Ir(s)": [2.57, 2.76], "Al1–Al(s)": [3.01, 3.02], "H10–Ir(s)": [1.64]}, "own_bonds_Å": {"Al1–C2": 1.99, "Al1–C6": 1.98}, "bader_charge_e": 0.46, "bader_charges_e": {"Al1": 2.17, "C2": -0.71, "C6": -0.71}, "work_function_eV": {"clean": 5.22, "with_it": 5.15}, "d_band_centre_of_the_bonded_atoms_when_clean_eV": -1.69, "largest_move_of_a_slab_atom_Å": 0.16, "wavenumbers_cm-1": "42 72 78 99 111 146 154 162 224 235 555 557 584 626 642 670 697 1175 1182 1379 1383 1390 1392 1962 2905 2905 2972 2973 2981 2983", "poses_and_their_eV_above_it_on_the_structures_mesh": [["Al to 2 Al and 2 Ir; H to 1 Ir", 0.0], ["Al to 1 Al and 2 Ir; C to 1 Ir; H to 1 Ir", 0.25], ["Al to 2 Al and 2 Ir; C to 1 Ir; H to 1 Al", 0.72], ["Al to 1 Al and 1 Ir; H to 1 Al", 1.24]], "structure_Å": "Al1 0.00 0.00 2.04; C2 1.35 -0.96 3.12; H3 1.97 -0.22 3.65; H4 2.05 -1.64 2.61; H5 0.83 -1.56 3.89; C6 -1.35 0.96 3.13; H7 -0.85 1.81 3.64; H8 -1.72 0.27 3.91; H9 -2.23 1.37 2.62; H10 -1.20 -1.65 1.53; Al(s) -1.90 1.08 -0.04; Al(s) 1.64 -1.42 -0.04; Ir(s) 0.74 1.06 -0.18; Ir(s) -1.02 -1.43 -0.09"}, "notes_on_the_results": {"doubts": ["It is 0.72 eV higher in rev-vdW-DF2 in the lowest pose found with no bond past the usual limit."]}, "run_times": ["a search for a fragment's poses with the learned potential PET-MAD (74 atoms): 542 s on 16 vCPUs (AMD EPYC).", "relaxations with a learned potential, and not DFT (74 atoms): 23 s on one shared H100.", "rev-vdW-DF2 relaxation of a slab, 5 runs (64 to 74 atoms): 18 to 184 s each on 16 vCPUs (AMD EPYC, Intel Xeon).", "rev-vdW-DF2 single point on a slab, with a search for lower electronic states, 3 runs (64 to 74 atoms): 13 to 291 s each on 16 vCPUs (AMD EPYC, Intel Xeon).", "r²SCAN+rVV10 single point on a slab, with a search for lower electronic states, 2 runs (64 to 74 atoms): 79 to 191 s each on 16 vCPUs (AMD EPYC, Intel Xeon).", "optB88-vdW single point on a slab, with a search for lower electronic states, 2 runs (64 to 74 atoms): 30 to 41 s each on 16 vCPUs (AMD EPYC).", "RPBE single point on a slab, with a search for lower electronic states, 2 runs (64 to 74 atoms): 19 to 100 s each on 16 vCPUs (AMD EPYC, Intel Xeon).", "rev-vdW-DF2 force constants of an adsorbate by finite differences in the DFT code, 2 runs (74 atoms): 470 to 1,000 s each on 16 vCPUs (AMD EPYC, Intel Xeon)."]}